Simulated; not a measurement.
{"formula": "PtAlSi", "space_group": "F-43m", "property": "surface energy and work function", "of": {"face": "(1 0 0)", "termination": "half a plane of Pt, with AlSi at 1.45 Å beneath it as cut"}, "method": {"name": "r²SCAN on a slab", "program": "dft", "known_error": "In our r²SCAN tests, work functions were 0.2 eV too low on average and up to 0.7 (37 faces of 16 crystals), and five elements' mean surface energies within 21% of measurement; compounds' are untested."}, "notes": ["The surface stress is rough: in our test on one face of a metal, it went from 0.8 to 1.9 N/m with the mesh and the thickness.", "The cut leaves half of one plane on each side, and a face that ends in a whole plane can have very different values.", "The slab is bare and stoichiometric. A learned potential (PET-OMat) chose its cut and starting positions, from which r²SCAN relaxed it. A reconstruction may have been missed, and no other thickness was tried.", "The values leave out spin–orbit coupling."], "values": {"surface_energy_J_per_m2": 1.89, "work_function_eV": 4.71, "tensile_surface_stress_averaged_over_directions_N_per_m": 1.0, "outer_atoms_move_out_from_slab_middle_A": {"Pt": -0.39}}, "structure": {"cell": {"a": 5.799}, "sites": [["Pt", "4a", 0, 0, 0], ["Al", "4c", 0.25, 0.25, 0.25], ["Si", "4d", 0.75, 0.75, 0.75]], "relaxed_in": "r²SCAN", "starting_structure": "a calculated one from the Alexandria database", "slab": {"atoms": 30, "thickness_A": 14.5, "surface_cell": {"a": 5.8, "b": 5.8, "gamma": 90.0}}}, "ground_state": {"method": "r²SCAN", "program": "dft", "energy_above_hull_meV_per_atom": 0, "magnetic_order": "none"}, "notes_on_the_results": {"notes": ["The cut breaks 11.9 Pt–Al (2.51 Å) and 11.9 Pt–Si (2.51 Å) bonds per nm², besides 11.9 Al–Si (2.90 Å) contacts, for the two new faces together.", "Another cut of this face gives 1.98 J/m², as the mean of its two sides."]}, "run_times": {"this_property": ["The learned potential PET-OMat, first guess at the structure, which DFT may not use (3 atoms): 13 s on 4 vCPUs (AMD EPYC).", "The learned potential PET-OMat, screening and relaxations of candidate slabs, 3 runs (at most 112 atoms): from 31 s (1 face) to 94 s (7 faces) on 16 vCPUs (AMD EPYC), summing to 2.6 min.", "r²SCAN relaxation in a fixed cell (15 atoms, 81 k-points, cell with vacuum, 5 steps): 31 s on 4 vCPUs (Intel Xeon).", "r²SCAN relaxation in a fixed cell (24 atoms, 63 k-points, cell with vacuum, 4 steps): 4 s on one H100 GPU.", "r²SCAN relaxation in a fixed cell, 3 runs (cell with vacuum): from 17 s (15 atoms, 81 k-points, 5 steps) to 52 s (48 atoms, 36 k-points, 6 steps) on 16 vCPUs, summing to 1.9 min.", "r²SCAN single point, 6 runs: from 33 s (3 atoms, 4,508 k-points) to 2.8 min (24 atoms, 140 k-points, cell with vacuum) on 4 vCPUs, summing to 6.7 min.", "r²SCAN single point, 4 runs: from 22 s (15 atoms, 196 k-points, cell with vacuum) to 55 s (30 atoms, 100 k-points, cell with vacuum) on 16 vCPUs, summing to 2.7 min.", "Together these used 2.4 vCPU-hours and 4 s of an H100.", "These runs were for 5 cuts of its faces together."]}}